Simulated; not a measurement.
{"formula": "CuS3O9", "space_group": "Cc", "property": "lattice thermal conductivity", "of": {"temperature_K": 600}, "method": {"name": "the phonons' Boltzmann equation with three-phonon, four-phonon and isotope scattering but none by spins, and wave-like tunnelling between branches, on forces from r²SCAN", "program": "The DFT code, phono3py 4.13 and FourPhonon 1.3, with our own scripts for the force constants", "known_error": "In our tests near 300 K, some in PBEsol, crystals that were too anharmonic for this method or had imaginary modes came out at 0.3 to 4 times the measured value."}, "notes": ["The crystal is taken as perfectly ordered, and any mixing of its elements on one kind of site, as in a solid solution, would usually lower the conductivity, and greatly if their masses differ widely.", "An element's sites are numbered in the order in which the structure lists them.", "Wavevectors q are in the reciprocal axes of the conventional cell.", "The remaining notes are on the crystal's structure and ground state.", "r²SCAN binds monovalent Cu in oxides too weakly against divalent Cu and the metal, by about 0.1 eV for each Cu atom in our test against measurement. So it makes Cu₂O unstable against CuO and Cu, though the real one is stable.", "r²SCAN can choose the wrong magnetic order, or give one to a crystal that really has none."], "caution": "Some of these results are doubtful; see the notes after them.", "values": {"conductivity_W_per_m_K": null}, "structure": {"cell": {"a": 13.399, "b": 7.485, "c": 8.819, "beta": 126.75}, "sites": [["Cu", "4a", 0, 0.2422, 0], ["S", "4a", 0.1026, 0.457, 0.8038], ["S", "4a", 0.2379, 0.039, 0.7593], ["S", "4a", 0.364, 0.4897, 0.6234], ["O", "4a", 0.0514, 0.3308, 0.6548], ["O", "4a", 0.0801, 0.3531, 0.251], ["O", "4a", 0.0824, 0.4232, 0.947], ["O", "4a", 0.1643, 0.0405, 0.0726], ["O", "4a", 0.253, 0.4335, 0.9143], ["O", "4a", 0.3202, 0.3352, 0.6608], ["O", "4a", 0.3321, 0.0756, 0.4106], ["O", "4a", 0.3925, 0.3534, 0.2418], ["O", "4a", 0.4629, 0.46, 0.601]], "relaxed_in": "r²SCAN", "starting_structure": "a calculated one from the Alexandria database"}, "ground_state": {"method": "r²SCAN", "program": "dft", "energy_above_hull_meV_per_atom": 29, "magnetic_order": "antiferromagnetic"}, "notes_on_the_results": {"notes": ["The conductivity isn't settled, since at 600 K the calculated widths of its phonons are on average 52.3% of their frequencies, counting none as over 100%, and we trust this perturbation theory only up to 8%. Without four-phonon scattering, whose calculated rates are unsure once they are so high, the mean width would be 8.8%. The fitted force constants give no imaginary phonon.", "The solution itself came to 1.79 W/(m K), as a mean over directions. That and the figures below may be far off, and count as no values. In our tests, crystals that were too anharmonic mostly came out at 0.4 to 0.9 times their measured conductivities, but CuI at 4 times. The force constants were fitted to the forces in 70 randomly displaced supercells, with Born charges found by perturbation theory with PBEsol+U, on the crystal as relaxed in that, with a U of 7 eV on Cu.", "By direction, the solution came to 1.08 W/(m K) along a, 1.76 along b and 1.85 along c, and its principal values are 1.06, 1.76 and 2.54. The lowest lies 6° from a.", "The forces are those of the antiferromagnetic state that was calculated, at 0 K. Its spins then have less symmetry than the crystal, so the fit averages the force constants over their domains, and misses the harmonic forces by 0.9%. Heat that the spins carry is left out, and so is their scattering of phonons. That scattering would lower the lattice's part, above all where the spins are disordered. In our test at 300 K, MnF₂, MnO and MnTe, and NiO and Fe₂O₃ with a U, came out at 0.7 to 1.4 times their measured conductivities, but Cr₂O₃ at 3.4 times.", "The heat capacity is 2.60 MJ/(m³ K). In displacements as large as classical thermal motion's, the cubic forces are 20% of the harmonic ones. The strongest bonds set that figure, which says little of a loosely held atom. Over all the modes, most of which carry little heat, the phonons' widths are on average 52.3% of their frequencies, and would be 8.8% without four-phonon scattering. Four-phonon collisions make 57% of the scattering of those that carry the heat.", "Half of the heat is carried by phonons below 404 cm⁻¹, and nine tenths below 1037, in a spectrum that reaches 1369 and whose widest gap runs from 796 to 1020. Half is carried by free paths of over 0.18 nm, in modes that hold 3.9% of the heat capacity. Half is carried by phonons that are faster than 1.6 km/s, and half by those that live longer than 0.12 ps. These medians follow whichever modes still carry the heat, so more scattering can raise them. Those figures are of the mean over directions. In the worst one, half of the heat is carried by modes that hold 1.1% of the heat capacity, and the carriers' velocities have a median component that way of 1.2 km/s, and their lifetimes a median of 0.12 ps. In the best, those are 2.2%, 1.3 km/s and 0.12 ps.", "By frequency, in steps of 200 cm⁻¹ from zero, the shares of the heat are 24, 24, 26, 15, 0 and 8%, with 3% above 1200. By branch, counted from the lowest at each wavevector, the first 6 carry 7, 6, 6, 0, 1 and 1%, and the other 72 together 80%.", "These are the 8 modes with the largest shares of the heat on this mesh of 210 wavevectors, each with its number of equivalent wavevectors, its frequency, speed and lifetime, and their joint share: branch 49 at q = (1/3, 0, −1/5), ×2, 522 cm⁻¹, 4.5 km/s, 0.44 ps, 2.5%; branch 1 at q = (1/3, 0, 0), ×2, 18 cm⁻¹, 2.8 km/s, 0.43 ps, 2.0%; branch 3 at q = (1/3, 0, −1/5), ×2, 39 cm⁻¹, 4.0 km/s, 0.20 ps, 1.8%; branch 3 at q = (0, 1/7, 0), ×2, 28 cm⁻¹, 4.2 km/s, 0.21 ps, 1.4%; branch 62 at q = (0, 0, 1/5), ×2, 762 cm⁻¹, 7.0 km/s, 0.09 ps, 1.1%; branch 2 at q = (0, 1/7, 1/5), ×4, 28 cm⁻¹, 2.2 km/s, 0.20 ps, 0.9%; branch 1 at q = (1/3, 0, −1/5), ×2, 11 cm⁻¹, 3.8 km/s, 0.11 ps, 0.9%; branch 61 at q = (1/3, 0, −1/5), ×2, 734 cm⁻¹, 4.6 km/s, 0.16 ps, 0.9%. The modes nearest Γ also stand for the longer waves that the mesh misses, so their shares, and those of the lowest frequencies, depend on the mesh. The four-phonon rates are sampled at random, so the lifetime and share of a mode that is scattered mostly that way can be far off.", "It would be 14% higher without four-phonon scattering, the same with one isotope of each element, and the same by relaxation times, which treat every collision as resisting the flow. Tunnelling between modes gives 98% of it, or 1.8 W/(m K), which is left out of the shares of the heat above. In grains of 100 nm, whose walls scatter every phonon, it is 1.79 W/(m K), or 100% as much. That includes 1.8 W/(m K) of tunnelling, which was calculated again with the walls' scattering added to the modes' widths. Of the heat in those grains, tunnelling aside, half is carried below 404 cm⁻¹ and nine tenths below 1037, and the lowest three branches carry 19%. With tunnelling, the conductivity within such a grain is 1.08 W/(m K) along a, 1.76 along b and 1.85 along c. Tunnelling isn't calculated again for the mean values without four-phonon scattering and with one isotope of each element, but is held at 1.8 W/(m K).", "By the fitted force constants, the lowest optical mode at Γ is 58 cm⁻¹, with 61% of its kinetic energy on O (19% on O5 and 11% on O3), 21% on Cu and 18% on S (11% on S2); and the lowest mode of the waves that double the cell, at q = (1/2, 1/2, 0), is 30 cm⁻¹, with 56% of its kinetic energy on O, 27% on S (13% on S3 and 10% on S1) and 17% on Cu. Under 40 cm⁻¹ the fit can be off by tens of cm⁻¹, and can hide a weak instability. A mode can be low because its atoms are heavy, so these shares needn't show which atom is held most loosely.", "At 600 K its phonons are strongly damped. Heat then also shifts their frequencies, which is left out, and can change the value by a third or more. The widths and the four-phonon share may be too high, and the conductivity too low, since the crystal has stiff bonds, with phonons up to 1369 cm⁻¹, and where such bonds swing, as in a molecular ion, this method can overstate four-phonon scattering.", "A separate calculation of its harmonic spectrum, by frozen waves, found no imaginary mode at its own wavevectors.", "The remaining notes are on the crystal's structure and ground state.", "Without a U, the gap in r²SCAN of a compound with moments on an open d shell can be several times too narrow."]}, "run_times": {"this_property": ["Drawing of randomly displaced supercells: 7 s on 4 vCPUs (AMD EPYC).", "r²SCAN single point, 74 runs (spin-polarised): from 44 s (156 atoms, 4 k-points) to 8.7 min (260 atoms, 2×2×2 k-mesh) on 16 vCPUs, summing to 2.3 h.", "PBEsol+U single point, 3 runs (52 atoms, spin-polarised): from 23 s (18 k-points) to 87 s (75 k-points) on 16 vCPUs (AMD EPYC), summing to 2.3 min.", "PBEsol+U search for the lowest filling of the orbitals (52 atoms, 4 k-points, spin-polarised, light settings): 65 s on 4 vCPUs (AMD EPYC).", "PBEsol+U relaxation (52 atoms, 18 k-points, spin-polarised, 10 steps): 85 s on 16 vCPUs (AMD EPYC).", "PBEsol+U single point with band energies, 2 runs (52 atoms, 75 k-points, spin-polarised): 2.5 min (bands at 53 k-points) and 3.7 min (bands at 96 k-points) on 16 vCPUs (AMD EPYC).", "PBEsol+U DFPT permittivity and Born charges with their ground state (52 atoms, 24 k-points, further k-points of its own for the field's response, spin-polarised): 4.0 min on 16 vCPUs (AMD EPYC).", "phono3py and FourPhonon, phonon Boltzmann transport with three-phonon scattering and randomly sampled four-phonon processes, after a fit of force constants to given forces (26 atoms, 210 three-phonon q-points): 22 min on 16 vCPUs (Intel Xeon).", "Together these used 46 vCPU-hours."]}}